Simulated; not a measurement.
{"formula": "Sr2RhF8", "space_group": "C2/m", "property": "Bader charges", "method": {"name": "r²SCAN, with Bader's analysis of the density", "program": "our DFT code", "known_error": "In our tests on over 100 crystals, our DFT code's and VASP's mean charges of an element differed by 0.01 e in the median, and by about 0.3 e at most, in perchlorates, where our DFT code's match a calculation with all the electrons."}, "notes": ["Sites are numbered by element in the order of the structure's list, and are given only where an element's atoms differ by 0.05 e or more.", "A Bader charge is not an oxidation state: in a salt it's usually smaller, and in an alloy it also counts how the atoms share the space.", "Our own script averages the atoms' charges, and gives any maximum of the density on a bond between two like atoms of a non-metal or metalloid to those atoms.", "The remaining notes are on the crystal's structure and ground state.", "r²SCAN can choose the wrong magnetic order, or give one to a crystal that really has none."], "caution": "The crystal's structure or ground state is in some doubt; see the notes after the results.", "values": {"mean_charges_e": {"Sr": 1.74, "Rh": 2.05, "F": -0.69}, "charges_of_unlike_sites_e": {"F1": -0.59, "F2": -0.85, "F3": -0.66}, "mean_basin_volumes_Å3": {"Sr": 16.5, "Rh": 10.5, "F": 15.5}}, "structure": {"cell": {"a": 10.079, "b": 7.609, "c": 4.692, "beta": 110.11}, "sites": [["Sr", "4i", 0.3386, 0, 0.6388], ["Rh", "2a", 0, 0, 0], ["F", "4i", 0.1143, 0, 0.758], ["F", "4i", 0.4088, 0, 0.1903], ["F", "8j", 0.1264, 0.1749, 0.2542]], "relaxed_in": "r²SCAN", "starting_structure": "a calculated one from the Alexandria database"}, "ground_state": {"method": "r²SCAN", "program": "our DFT code", "energy_above_hull_meV_per_atom": 19, "magnetic_order": "antiferromagnetic"}, "notes_on_the_results": {"notes": ["The remaining notes are on the crystal's structure and ground state.", "Without a U, the gap in r²SCAN of a compound with moments on an open d shell can be several times too narrow.", "The ground state leaves out spin–orbit coupling, which is strong on Rh, and can change or remove the moments, and with them the order and any gap."]}, "run_times": {"this_property": ["Our DFT code, r²SCAN single point with Bader charges (22 atoms, 128 k-points, spin-polarised): 27 s on 16 vCPUs (AMD EPYC)."]}}